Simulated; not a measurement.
{"formula": "AgI2Cl4", "space_group": "Imm2", "property": "one free layer's structure and bands, and the energy to peel it off the crystal", "method": {"name": "r²SCAN+rVV10", "program": "dft", "known_error": "Layers with moments or a Hubbard U are all but untested against measurement, and in our tests of r²SCAN+rVV10 on others its exfoliation energies lay within the wide scatter of measurements for three crystals and 35% under the one measurement for a fourth, and of gapless layers only graphene has been compared, whose work function it put 0.3 eV too low."}, "notes": ["Energies are for each Å² that the layer has in the crystal.", "The layer is polar, so its work functions are for its lower face and then its upper one, by the heights in its structure.", "The layer's values leave out spin–orbit coupling.", "The free layer keeps the order of spins that it has within the crystal, and no other was tried.", "Without a Hubbard U, r²SCAN can turn an insulating oxide or halide with moments into a metal, so the real layer may have a gap.", "The shortest contact between the crystal's layers is Cl–Cl.", "The layer was relaxed with about 14 Å of vacuum between its images, keeping its symmetry, and wasn't tested for distortions or unstable vibrations. Its cell is converged to about 0.3% by its stress, with any steps made between relaxations in fixed cells.", "The space group and the ground state are the bulk crystal's, as are the sizes of the errors in the later notes, though their warnings about the method hold for the layer too.", "The remaining notes are on the crystal's structure and ground state.", "Without a U, r²SCAN+rVV10 can turn an insulating oxide or halide with moments into a metal.", "r²SCAN+rVV10 can give a metal moments that are too large, or that the real one lacks, and can choose the wrong order."], "caution": "The crystal's structure or ground state is in some doubt; see the notes after the results.", "structure": {"free_layer": {"layer_group_in_its_standard_setting": "pmm2", "cell": {"a": 3.664, "b": 11.494, "gamma": 90.0}, "columns": ["element", "x", "y", "height_Å", "moment_within_its_sphere_μB"], "atoms": [["Ag", 0.0, 0.0, -0.04, -0.14], ["I", 0.5, 0.3188, -0.115, 0.01], ["I", 0.5, 0.6812, -0.115, 0.01], ["Cl", 0.5, 0.146, -1.585, 0.0], ["Cl", 0.5, 0.854, -1.585, 0.0], ["Cl", 0.5, 0.5, 1.459, 0.0], ["Cl", 0.5, 0.0, 1.585, -0.16]], "relaxed_in": "r²SCAN+rVV10"}, "bulk_crystal": {"cell": {"a": 3.646, "b": 12.488, "c": 9.202}, "sites": [["Ag", "2a", 0, 0, 0], ["I", "4d", 0, 0.1853, 0.446], ["Cl", "2a", 0, 0, 0.5752], ["Cl", "2b", 0, 0.5, 0.6825], ["Cl", "4d", 0, 0.3666, 0.3386]], "relaxed_in": "r²SCAN+rVV10", "starting_structure": "a calculated one from the Alexandria database"}}, "values": {"exfoliation_energy_meV_per_Å2": 13.2, "exfoliation_energy_meV_per_atom": 86, "layer_band_gap_eV": 0.0, "layer_states_at_fermi_level_per_eV_per_atom": 0.48, "layer_work_function_eV": [6.35, 6.77], "layer_step_in_vacuum_level_eV": 0.43, "layer_magnetic_order": "ferromagnetic", "layer_net_moment_μB_per_formula_unit": 0.32, "layer_thickness_between_outermost_nuclei_Å": 3.17, "layer_strain_when_freed_percent": {"least": -8.0, "greatest": 0.5}, "layer_spacing_in_the_crystal_Å": 4.6, "shortest_contact_between_layers_Å": 3.46}, "ground_state": {"method": "r²SCAN+rVV10", "program": "dft", "energy_above_hull_meV_per_atom": 80, "magnetic_order": "ferromagnetic", "kind_of_order_is_decided_in_this_method": false}, "notes_on_the_results": {"notes": ["The layer changes its shape when it's freed, with atoms moving by up to 0.6 Å.", "The remaining notes are on the crystal's structure and ground state.", "The crystal's relaxation began in space group Cm with 7 atoms in the primitive cell, and ended within 0.03 Å of the higher symmetry of space group Imm2.", "The magnetic order is undecided, since the lowest states are too close to rank with confidence."]}, "run_times": {"this_property": ["r²SCAN+rVV10 single point, 9 runs (7 atoms, spin-polarised): from 10 s (75 k-points, cell with vacuum) to 2.1 min (1,125 k-points) on 16 vCPUs, summing to 13 min.", "r²SCAN+rVV10 relaxation in a fixed cell, 8 runs (7 atoms, 75 k-points, spin-polarised, cell with vacuum): from 17 s (5 steps) to 96 s (6 steps) on 16 vCPUs, summing to 5.7 min.", "r²SCAN+rVV10 single point with band energies (7 atoms, 75 k-points, bands at 97 k-points, spin-polarised, cell with vacuum): 86 s on 16 vCPUs (Intel Xeon).", "Together these used 5.4 vCPU-hours."]}}